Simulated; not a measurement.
{"formula": "C13H9N3O", "space_group": "Cc", "property": "refractive index and optical absorption", "method": {"name": "r²SCAN+rVV10 by independent particles, moved to HSE06's gap, without excitons, local fields, phonons or spin–orbit coupling", "program": "dft", "known_error": "In our tests on three crystals of molecules or rare-gas atoms the refractive index was 6 to 9% too high, partly because their relaxed cells are denser than the measured ones."}, "notes": ["Local fields, which are strong in a molecule or a molecular ion, would lower the index most along its bonds, and can halve the birefringence, though they hardly changed a carbonate's.", "The onsets rest on HSE06's gap, which is too narrow in such crystals, and leave out excitons, which lower a real edge and so take back much of that error, or reverse it. In our two tests, that gap lay 0.3 and 0.4 eV above the measured edge of absorption."], "caution": "The crystal's structure or ground state is in some doubt; see the notes after the results.", "values": {"refractive_index_at_long_wavelengths": 2.11, "electronic_permittivity": 4.46, "refractive_index_at_589_nm": 2.68, "refractive_index_at_589_nm_by_polarisation": {"at 32° from c": 1.56, "along b": 1.96, "at 32° from a": 3.91}, "birefringence_at_long_wavelengths": 1.249, "birefringence_at_589_nm": 2.353, "abbe_number": null, "onset_of_direct_absorption_at_1_per_μm_eV": 2.36, "onset_above_band_gap_eV": 0.03, "onset_of_direct_absorption_at_10_per_μm_eV": 2.37, "direct_absorption_at_589_nm_per_μm": 0, "efficiency_of_an_ideal_solar_cell_0.5_μm_thick_by_direct_absorption_percent": 14.7}, "structure": {"cell": {"a": 6.312, "b": 10.433, "c": 15.534, "beta": 90.27}, "sites": [["C", "4a", 0, -0.0066, 0], ["C", "4a", 0.0277, 0.0256, 0.7542], ["C", "4a", 0.0712, 0.251, 0.0385], ["C", "4a", 0.0708, 0.1543, 0.7727], ["C", "4a", 0.1658, 0.0714, 0.2827], ["C", "4a", 0.1783, 0.0273, 0.0467], ["C", "4a", 0.2169, 0.1568, 0.0649], ["C", "4a", 0.2492, 0.1854, 0.82], ["C", "4a", 0.3402, 0.4935, 0.7086], ["C", "4a", 0.3443, 0.0393, 0.3293], ["C", "4a", 0.3566, 0.4128, 0.4717], ["C", "4a", 0.3875, 0.0895, 0.8487], ["C", "4a", 0.3937, 0.2835, 0.4928], ["H", "4a", 0.1051, 0.3501, 0.0543], ["H", "4a", 0.1298, 0.1707, 0.2685], ["H", "4a", 0.2887, 0.0448, 0.5695], ["H", "4a", 0.2833, 0.2842, 0.837], ["H", "4a", 0.2806, 0.2123, 0.4714], ["H", "4a", 0.4518, 0.1122, 0.3526], ["H", "4a", 0.4836, 0.1265, 0.1244], ["H", "4a", 0.4678, 0.3938, 0.9846], ["H", "4a", 0.464, 0.2724, 0.2494], ["O", "4a", 0.3889, 0.1975, 0.1073], ["N", "4a", 0.0622, 0.3674, 0.3965], ["N", "4a", 0.184, 0.4553, 0.4237], ["N", "4a", 0.185, 0.468, 0.6726]], "relaxed_in": "r²SCAN+rVV10", "starting_structure": "a measured one from the Crystallography Open Database"}, "ground_state": {"method": "r²SCAN+rVV10", "program": "dft", "energy_above_hull_meV_per_atom": 294, "magnetic_order": "none"}, "notes_on_the_results": {"notes": ["Every transition is moved up by 0.60 eV, which makes the least direct gap 2.36 eV, as in HSE06. The band gap in HSE06 is 2.33 eV, and without phonons nothing is absorbed between the two.", "The transition across r²SCAN+rVV10's least direct gap, at Γ, is allowed: its Kane energy 2|p|²/m is 1.76 eV, as a mean over polarisations.", "Some polarisation reaches 1 per μm at 2.36 eV, and at 2.48 eV all of them do, a spread of 0.12 eV. The first polarisation lies at 30° from a and the last at 29° from c, 90° apart.", "Up to 9 eV, the mean ε₂, smoothed by 0.1 eV, has peaks of 9.3 at 2.6 eV, 1.7 at 4.3 eV, 5.4 at 6.1 eV and 2.8 at 8.8 eV.", "The mean index rises by 0.5809 from 656 to 486 nm, for an Abbe number of 2.9, which doesn't count, since the crystal absorbs at or near those wavelengths.", "Sunlight (AM1.5G) offers 8.5 mA/cm² above the band gap of 2.33 eV, of which a film 500 nm thick on a mirror, with no reflection at its front, absorbs 7.9. With only the radiative loss of a perfect absorber with that gap, a film's efficiency would be 14.7%.", "The remaining notes are on the crystal's structure and ground state.", "Its volume ends 8% smaller than in the measured structure from which it began. The calculation leaves out thermal and zero-point expansion.", "In our tests on crystals of molecules, so narrow a gap in r²SCAN+rVV10 was typically 25 to 40% narrower than HSE06's, which may itself be too narrow."]}, "run_times": {"this_property": ["HSE06 single point with band energies (52 atoms, 30 k-points, bands at 4 k-points): 44 s on 32 vCPUs (AMD EPYC).", "r²SCAN+rVV10 single point with independent-particle optics (52 atoms, 30 k-points, 207 bands, k·p interpolation between the k-points): 39 s on 16 vCPUs (AMD EPYC).", "r²SCAN+rVV10 single point with independent-particle optics (52 atoms, 30 k-points, 1 k-point for the optics, 68 empty bands): 37 s on 16 vCPUs (Intel Xeon).", "Together these used 44 vCPU-minutes."]}}